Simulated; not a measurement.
{"formula": "ZnTeO4", "space_group": "P2/c", "property": "elastic stiffness", "method": {"name": "r²SCAN, from the stresses under strains of about 1% with the atoms relaxed, at 0 K", "program": "dft", "known_error": "In our tests of r²SCAN on semiconductors and insulators without moments, the bulk modulus was typically 6% from the measured one (167 crystals), and the shear modulus 4%, mostly too high (57)."}, "notes": ["The constants are the independent ones, in Voigt's notation, with x along a and y in the plane of a and b.", "The first three moduli are a polycrystal's, as Hill's means of Reuss's and Voigt's bounds, and they give the sound speeds and the Debye temperature. The hydrostatic bulk modulus is a single crystal's, in the limit of zero pressure. The minimum conductivity is Cahill's estimate of what vibrations alone would carry in the same solid fully disordered, at high temperature, and isn't the crystal's.", "An elastically stable crystal can still have unstable vibrations.", "The values leave out spin–orbit coupling.", "The remaining notes are on the crystal's structure and ground state.", "The gap of an oxide of Zn, Cd, In or tetravalent Sn in r²SCAN is often half the real one."], "values": {"bulk_modulus_GPa": 148, "shear_modulus_GPa": 67.2, "young_modulus_GPa": 175, "poisson_ratio": 0.3, "elastically_stable": true, "elastic_constants_GPa": {"C11": 223, "C12": 107, "C13": 116, "C22": 218, "C23": 106, "C33": 307, "C44": 77.7, "C55": 59.5, "C66": 68.8, "C15": 31.3, "C25": 24.4, "C35": 28.6, "C46": 9.4}, "density_g_per_cm3": 6.38, "hydrostatic_bulk_modulus_GPa": 139, "bulk_modulus_bounds_GPa": [139, 156], "shear_modulus_bounds_GPa": [65.4, 69.1], "universal_anisotropy_index": 0.4, "bulk_over_shear_modulus": 2.2, "young_moduli_along_x_y_z_GPa": [150, 155, 229], "linear_compressibilities_along_x_y_z_per_TPa": [2.81, 2.86, 1.52], "longitudinal_sound_speed_km_per_s": 6.1, "transverse_sound_speed_km_per_s": 3.25, "mean_sound_speed_km_per_s": 3.63, "debye_temperature_K": 483, "minimum_lattice_thermal_conductivity_W_per_m_K": 1.4}, "structure": {"cell": {"a": 4.702, "b": 5.661, "c": 5.042, "beta": 94.15}, "sites": [["Zn", "2e", 0, 0.1541, 0.25], ["Te", "2f", 0.5, 0.6639, 0.25], ["O", "4g", 0.2406, 0.1236, 0.5921], ["O", "4g", 0.2817, 0.3962, 0.0624]], "relaxed_in": "r²SCAN", "starting_structure": "a calculated one, made by putting other elements into a structure from the Materials Project or the Crystallography Open Database and relaxing it with the learned potential PET-OMat"}, "ground_state": {"method": "r²SCAN", "program": "dft", "energy_above_hull_meV_per_atom": 0, "magnetic_order": "none"}, "run_times": {"this_property": ["r²SCAN relaxation in a fixed cell for the elastic constants, 9 runs (12 atoms, 144 k-points): from 8 s (3 steps) to 18 s (5 steps) on 16 vCPUs (AMD EPYC), summing to 1.9 min."]}}